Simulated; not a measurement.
{"formula": "VCrC", "space_group": "P2_12_12", "property": "orbital make-up of the electronic states", "method": {"name": "r²SCAN, with Löwdin's projections of the states", "program": "our DFT code", "known_error": "In our tests on 61 crystals, our DFT code and VASP agreed within 0.05 eV on a centre and 1 point on a share nine times in ten, but another choice of orbitals often changes a share by 10 to 60% of itself, and typically moves a centre by 0.1 eV, or by 0.3 for an early metal's d and 0.7 for a metal's p."}, "notes": ["Our DFT code projects the states on free atoms' orbitals, made orthogonal by Löwdin's method, and our own script averages over energy, so counts and shares are approximate.", "A shell's centre is the mean energy of the middle 80% of its filled states, over all its element's atoms, and its marks are the means around their 10% and 90% points. Its count includes its share of the bonds, so a formally empty shell has one too.", "Energies are from the Fermi level, and states are counted down to −17 eV. A shell may have gaps between its marks, so its centre is a mean and needn't be a level. Weight in a distant band can pull a mark far out, and the centre too.", "Densities of states are of both spins, and are converged to about 5%, except beside narrow peaks and in dips. Those at the Fermi level are averaged over about 0.1 eV, so beside a steep edge they take in its tail.", "The rest of the states lies in shells that aren't named, such as most elements' outer s, or in no orbital, as between the atoms. Most metals' empty p shells aren't projected on, so their neighbours' counts and shares take in part of that weight.", "The remaining notes are on the crystal's structure and ground state.", "r²SCAN puts the magnetic metals Cr, Fe and Co too low in energy beside many of their compounds, so one that has been made can seem unstable, most of all where that element is among its competing phases."], "caution": "The crystal's structure or ground state is in some doubt; see the notes after the results.", "values": {"filled_shells": {"V 3d": {"electrons_per_atom": 3.8, "centre_eV": -2.58, "lower_mark_eV": -6.4, "upper_mark_eV": -0.7}, "Cr 3d": {"electrons_per_atom": 5.1, "centre_eV": -2.55, "lower_mark_eV": -6.3, "upper_mark_eV": -0.7}, "C 2p": {"electrons_per_atom": 3.3, "centre_eV": -4.89, "lower_mark_eV": -6.4, "upper_mark_eV": -3.1}}, "states_at_the_fermi_level_per_eV_per_atom": 0.59, "mean_states_per_eV_per_atom_in_ranges_from_the_fermi_level": {"−1.5 to 0 eV": 0.68, "−0.3 to 0 eV": 0.48, "0 to 0.3 eV": 0.78, "0 to 1.5 eV": 0.99}, "shares_at_the_fermi_level_percent": {"Cr 3d": 53, "V 3d": 41, "C 2p": 3, "the rest": 3}, "states_at_the_fermi_level_per_eV_per_atom_of_its_element": {"V 3d": 0.72, "Cr 3d": 0.94, "C 2p": 0.053}}, "structure": {"cell": {"a": 4.405, "b": 4.938, "c": 5.65}, "sites": [["V", "4c", 0.2324, 0.1768, 0.1405], ["Cr", "4c", 0.2437, 0.6739, 0.3669], ["C", "2a", 0, 0, 0.8712], ["C", "2b", 0, 0.5, 0.6179]], "relaxed_in": "r²SCAN", "starting_structure": "a calculated one from the Materials Project"}, "ground_state": {"method": "r²SCAN", "program": "our DFT code", "energy_above_hull_meV_per_atom": 128, "magnetic_order": "antiferromagnetic", "kind_of_order_is_decided_in_this_method": false}, "notes_on_the_results": {"notes": ["Within 1.5 eV of the Fermi level the density of states, per eV and atom and averaged over about 0.1 eV, is highest (1.31) at the upper end of that range. Within 1.5 eV of the Fermi level it is lowest (0.40) at −0.60 eV.", "The remaining notes are on the crystal's structure and ground state.", "The magnetic order is undecided, since the lowest states are too close to rank with confidence. DFT often gives a metal weak moments that the real one lacks, so this one's may not be real."]}, "run_times": {"this_property": ["Our DFT code, r²SCAN single point with density of states (24 atoms, 7×7×7 k-mesh, 12×12×12 k-mesh for the density of states, spin-polarised): 14 min on 16 vCPUs (AMD EPYC)."]}}